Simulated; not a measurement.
{"kind": "the pinning of a ferroelectric domain wall by a point defect", "material": "Hf₀.₅Zr₀.₅O₂ (ordered, in planes that alternate along c)", "phase": "the polar orthorhombic phase (Pca2₁), with its long axis a, its polar and spacer layers of oxygen stacked along b, and its polar axis c. Its non-polar parent is taken as the cubic fluorite", "condition": "on its own relaxed lattice", "wall": "180° wall on (100), with the tetragonal pattern reversed and the polar layers in register", "domains": "B is A under the operation (a,b,−c) about a cation's site of the cubic fluorite. The tetragonal pattern is the oxygen columns' alternating shift along a.", "route": "As the wall moves, the threefold oxygens pass through the cations' plane, into the next tetrahedron along c.", "defect": "F in place of O, with a charge of +1", "site": "at (0.25, 0.75, 0.25) of the non-polar parent's cell. The oxygen's site has 3 cation neighbours in A and 3 in B", "method": "Plane-wave PAW DFT at 0 K, with no applied field and no zero-point energy, in our DFT code, whose builds are named with the runs below. The main method is r²SCAN+rVV10, on whose forces the structures were relaxed. The periodic cell has 192 sites and two walls, and is 42 Å long. Its vectors are held at the clean cell's, midway through a step. The defect repeats every 7.1 Å along the wall, one to 51 Å², and every energy is for that area. A uniform background balances its charge, with no correction. Its images make a charged sheet, whose field can attract a wall that is more polarisable than a domain. One wall was put at 6 places, 2.6 Å apart. At each, the defect began on its own site, wherever the switching had carried that, and its diffusion wasn't searched. Deep in a domain the defect lies 10.4 Å or more from either wall. Each time DFT relaxed it, the learned potential PET-MAD then relaxed 11 shaken copies, and DFT tried the lowest other forms that it found, and those from the wall's other places, if any. PET-MAD also relaxed up to 12 starts each time with one nearby oxygen moved by about 1 Å. DFT tried up to three low forms from those, and any like forms from the other places, short of a hop, which lowered none of the structures. Switching carries the defect along, and a wall that leaves it behind wasn't calculated. A wall's stated distance leaves out any slide or lean of under a fifth of a step. At its lowest place, the host's moves and any empty site count from a clean cell whose wall lies only about there, which can shift them by 0.1 Å or more. A climbing elastic band joins each place to the next. It began on the clean wall's path, and on another too where PET-MAD found a lower one from other orders of the moving rows. The values in r²SCAN, PBEsol, LDA and HSE06 are single points on the main method's structures, stretched to each one's own lattice, which tend to agree better than separate relaxations would. Our DFT code's energies are on a shifted 2×2×1 k-mesh, at a cutoff of 540 eV (510 in HSE06). Its search for lower electronic states was on for each of those points, which were closed shells, without spin.", "numerical_checks": "For 55 cases in AlN, GaN and ZnO, a cell of 1.5 or 2 times the area, with longer columns, changed 54 bindings by 0.012 eV on average (7% of their mean size, and 0.15 eV at most, though some under 0.04 eV rose by half or more), and one by 0.22 eV, or 46% (GaN's N vacancy with a charge of +3, which took another form in the wider cell). But the barrier through the defect, less the clean wall's, fell in 46 of the 47 that have one, on average by about 100% of its mean size, and in nine enough to change its sign. For three defects in PbTiO₃, at 2.25 times the area, those two changes were 27% and 87%. For six at HfO₂'s Pbca wall, at twice the area, they were 7% and 104%, and for a charged vacancy the second changed sign. At another of HfO₂'s (010) walls three bindings fell by 8 to 38%, most for a charged vacancy that had held the wall partway through a step. So barriers, and such bindings, hold only for the cell that is named. Other walls of fluorites, and the niobates, hadn't been compared so. In 16 cases VASP's bindings on the same structures differed by 4% on average. Three times as many shaken copies changed none of 15 defects in AlN, HfO₂ and PbTiO₃ by over 1 meV, but shakes can miss a lower form altogether. Only fluorites can have had such starts, and the method says if they did. ", "series": ["The 180° wall on (100), with the tetragonal pattern reversed and the polar layers in register, moving so that the threefold oxygens pass through the cations' plane, into the next tetrahedron along c, in Hf₀.₅Zr₀.₅O₂ (ordered, in planes that alternate along c), on its own relaxed lattice, with a defect at (0.25, 0.75, 0.25) of the non-polar parent's cell, in a supercell of 192 sites, changing the defect", "The 180° wall on (100), with the tetragonal pattern reversed and the polar layers in register, moving so that the threefold oxygens pass through the cations' plane, into the next tetrahedron along c, with F in place of O, with a charge of +1, at (0.25, 0.75, 0.25) of the non-polar parent's cell, in a supercell of 192 sites, changing the crystal"], "lab_check": "No measured wall energy, barrier or binding energy was found for HfO₂ or ZrO₂, so these values are unchecked. Of the first twelve 180° walls calculated in Hf₀.₅Zr₀.₅O₂, the main method's lowest is the one that is locally Pbca, which is the one that has been imaged (PMC8814215). That is a weak test, since earlier calculations agree. A preprint's line scans find more La at two of HfO₂'s walls than in the domains (arXiv:2603.15041), and our mark, set beforehand, was that La paired with a vacancy binds by over 0.05 eV at more than half of the walls. It does so at four of the six that were calculated, one of them by only 0.07 eV, and the other two give no binding, since the vacancy hops. That too is weak, as it tests only a sign, and our rule for telling a hop was settled after those runs.", "frame": "The wall lies in the xy plane, with the domain A above it and B below, and a step moves it upwards, so that B grows. From the non-polar parent, A's cations are shifted against its anions towards +x, and B's towards −x, and at a 90° wall both towards +z as well. A row is a line of atoms along x.", "meanings": "The binding energy is how far the lowest of the wall's places lies below the defect deep in the domain that it prefers. It's about zero or negative for a defect that repels the wall. It's counted from the named site, and another may be far lower even in a domain. The highest climb is the largest rise from any place to a later one as the wall passes, where steps beyond those calculated are taken to have the clean barrier.", "binding_energy_eV": {"r²SCAN+rVV10": 0.293, "r²SCAN": 0.305, "PBEsol": 0.273, "LDA": 0.268, "HSE06": 0.32}, "energy_deep_in_B_less_that_deep_in_A_eV": {"r²SCAN+rVV10": -0.004, "r²SCAN": -0.005, "PBEsol": -0.005, "LDA": -0.004, "HSE06": -0.006}, "clean_wall's_barrier_eV": {"r²SCAN+rVV10": 0.112, "r²SCAN": 0.105, "PBEsol": 0.116, "LDA": 0.138, "HSE06": 0.106}, "barrier_of_the_step_through_the_defect_upwards_and_downwards_eV": {"r²SCAN+rVV10": [0.292, 0.004], "r²SCAN": [0.291, 0.004], "PBEsol": [0.278, 0.007], "LDA": [0.297, 0.01], "HSE06": [0.299, 0.002]}, "highest_climb_to_pass_the_defect_upwards_and_downwards_eV": {"r²SCAN+rVV10": [0.426, 0.409], "r²SCAN": [0.429, 0.416], "PBEsol": [0.408, 0.394], "LDA": [0.427, 0.411], "HSE06": [0.446, 0.432]}, "agreement": "The methods agree on the sign of the defect's binding energy to the wall, and span 16% of the largest value. The methods agree on the sign of the barrier of the step through the defect, as the mean of its two directions, less the clean wall's, and span 67% of the largest value. The methods agree on the sign of the highest climb to pass the defect, in the harder direction, less the clean wall's barrier, and span 15% of the largest value.", "as_the_wall_passes": {"states": ["defect deep in A", "wall 5.2 Å below the defect", "top of band 1", "wall 2.6 Å below the defect", "top of band 2", "wall 0.1 Å above the defect", "top of band 3", "wall 2.7 Å above the defect", "top of band 4", "wall 5.3 Å above the defect", "top of band 5", "wall 7.9 Å above the defect", "defect deep in B"], "energies_eV": {"r²SCAN+rVV10": [0.0, -0.011, 0.101, -0.016, 0.053, -0.297, -0.005, -0.009, 0.081, 0.032, 0.129, 0.005, -0.004], "r²SCAN": [0.0, -0.011, 0.092, -0.016, 0.04, -0.31, -0.019, -0.024, 0.071, 0.028, 0.119, 0.004, -0.005], "PBEsol": [0.0, -0.012, 0.101, -0.016, 0.064, -0.277, 0.001, -0.006, 0.077, 0.033, 0.13, 0.006, -0.005], "LDA": [0.0, -0.012, 0.123, -0.016, 0.087, -0.272, 0.025, 0.015, 0.095, 0.039, 0.154, 0.008, -0.004], "HSE06": [0.0, -0.012, 0.091, -0.017, 0.048, -0.326, -0.027, -0.029, 0.068, 0.029, 0.12, 0.005, -0.006]}}, "in_r²SCAN+rVV10": {"clean_wall_energy_mJ_per_m2": 250, "single_domain": {"lattice_Å": {"a": 5.251, "b": 5.039, "c": 5.063}, "change_of_polarisation_as_the_wall_passes_by_Berry_phases_µC_per_cm2": 134.4}, "deep_in_A": {"F in place of O": {"distances_to_the_nearest_counter_ions_Å": [2.13, 2.28, 2.3, 3.26], "Bader_charge": -0.82}, "furthest_move_of_a_host_atom": "Hf, by 0.15 Å"}, "deep_in_B": {"F in place of O": {"distances_to_the_nearest_counter_ions_Å": [2.13, 2.28, 2.3, 3.26], "Bader_charge": -0.82}, "furthest_move_of_a_host_atom": "Hf, by 0.15 Å"}, "at_the_lowest_of_the_wall's_places": {"F in place of O": {"distances_to_the_nearest_counter_ions_Å": [2.11, 2.18, 2.62, 2.92], "Bader_charge": -0.81}, "furthest_move_of_a_host_atom": "O, by 0.15 Å"}}, "from_the_last_filled_level_to_the_first_empty_one_on_the_k-mesh_deep_in_A_deep_in_B_and_at_the_lowest_place_eV": {"about": "The charged sheet bends the bands across this cell, which can narrow these by 1 eV or more, and in a squat cell its images can widen them. So they're neither the crystal's gap nor a lone defect's level.", "r²SCAN+rVV10": [3.94, 3.76, 4.06], "HSE06": [5.01, 4.8, 5.09], "with_the_walls_and_no_defect": {"r²SCAN+rVV10": 4.36, "HSE06": 5.48}}, "structure_in_r²SCAN+rVV10": {"about": "The atoms within 3.9 Å of the defect at the lowest of the wall's places, in Å from it.", "atoms": ["F 0.000 0.000 0.000", "Hf -0.179 1.940 0.821", "Hf 0.046 -0.975 -1.948", "O 2.032 -0.039 -1.404", "O -1.344 -2.081 -0.727", "O -2.120 0.934 1.144", "Zr 2.420 -0.912 0.439", "O 0.471 0.861 2.446", "O 1.111 -1.765 1.810", "O 1.163 -2.425 -0.707", "O -0.570 0.829 -2.596", "O 1.168 2.567 -0.670", "Zr -2.752 -0.865 0.445", "O -1.417 -1.849 1.948", "O 2.905 0.924 1.146", "O -1.339 2.912 -0.734", "O -2.964 -0.050 -1.455", "Hf -0.185 -3.215 0.754", "Hf -0.164 -0.862 3.377", "Zr 2.523 1.781 -2.176", "Zr -2.520 1.778 -2.193"]}, "run_times": ["r²SCAN+rVV10 relaxation of the unit cell in our DFT code, with starts or steps proposed by the learned potential PET-MAD, and its Berry phases (12 atoms): 55 s on 8 vCPUs (AMD EPYC).", "r²SCAN+rVV10 relaxations and elastic bands of a clean wall in our DFT code, with starts or steps proposed by the learned potential PET-MAD and a rough term for long-range fields (96 atoms): 1,049 s on 16 vCPUs (AMD EPYC).", "r²SCAN+rVV10 single points in our DFT code, with a search for lower electronic states, 3 runs (96 to 192 atoms): 514 to 4,007 s each on 16 vCPUs (AMD EPYC, Intel Xeon).", "r²SCAN+rVV10 relaxations and elastic bands of the clean wall in the defect's cell, in our DFT code, with starts or steps proposed by the learned potential PET-MAD (192 atoms): 2,527 s on 32 vCPUs (AMD EPYC).", "r²SCAN+rVV10 relaxations of the defect with the wall at one place, in our DFT code, with starts or steps proposed by the learned potential PET-MAD, 8 runs (192 atoms): 255 to 849 s each on 16 vCPUs (AMD EPYC, Intel Xeon).", "r²SCAN+rVV10 relaxations in our DFT code, where the defect's forms at the wall's places differed, from each other's: 13 s on 16 vCPUs (Intel Xeon).", "a search by the learned potential PET-MAD for forms of the defect with one anion moved far, and r²SCAN+rVV10 relaxations in our DFT code of any low ones, 8 runs (192 atoms): 128 to 386 s each on 16 vCPUs (AMD EPYC, Intel Xeon).", "r²SCAN+rVV10 elastic bands of one step of the wall, in our DFT code, with starts or steps proposed by the learned potential PET-MAD, 5 runs (192 atoms): 1,201 to 2,064 s each on 16 vCPUs (AMD EPYC, Intel Xeon).", "r²SCAN relaxation of the unit cell in our DFT code, with starts or steps proposed by the learned potential PET-MAD, and its Berry phases (12 atoms): 61 s on 8 vCPUs (AMD EPYC).", "r²SCAN single points in our DFT code, with a search for lower electronic states, 2 runs (192 atoms): 1,567 to 2,991 s each on 16 vCPUs (AMD EPYC).", "PBEsol relaxation of the unit cell in our DFT code, with starts or steps proposed by the learned potential PET-MAD, and its Berry phases (12 atoms): 62 s on 8 vCPUs (AMD EPYC).", "PBEsol single points in our DFT code, with a search for lower electronic states, 2 runs (192 atoms): 370 to 1,581 s each on 16 vCPUs (Intel Xeon).", "LDA relaxation of the unit cell in our DFT code, with starts or steps proposed by the learned potential PET-MAD, and its Berry phases (12 atoms): 55 s on 8 vCPUs (AMD EPYC).", "LDA single points in our DFT code, with a search for lower electronic states, 2 runs (192 atoms): 613 to 694 s each on 16 vCPUs (Intel Xeon).", "HSE06 relaxation of the unit cell in our DFT code, with starts or steps proposed by the learned potential PET-MAD (12 atoms): 60 s on 8 vCPUs (AMD EPYC).", "HSE06 single points in our DFT code, with a search for lower electronic states, 2 runs (192 atoms): 3,895 to 9,851 s each on 32 vCPUs (AMD EPYC, Intel Xeon)."]}